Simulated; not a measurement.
{"formula": "Ba3MgRu2O9", "space_group": "P-3m1", "property": "lattice thermal conductivity", "of": {"temperature_K": 600}, "method": {"name": "the phonons' Boltzmann equation with three-phonon, four-phonon and isotope scattering but none by spins, and wave-like tunnelling between branches, on forces from r²SCAN", "program": "The DFT code, phono3py 4.13 and FourPhonon 1.3, with our own scripts for the force constants", "known_error": "In our test of r²SCAN near 300 K on 7 crystals with such strongly damped phonons, it was typically a factor of 1.4 from the measured value, and mostly too low. None of those was a metal or a magnet, or held hydrogen."}, "notes": ["The crystal is taken as perfectly ordered, and any mixing of its elements on one kind of site, as in a solid solution, would usually lower the conductivity, and greatly if their masses differ widely.", "The conductivity is a mean over directions, for the perfect lattice as it is at 0 K, whether or not that survives to this temperature.", "The force constants were fitted to the forces in 84 randomly displaced supercells, with Born charges found by perturbation theory with PBEsol+U, on the crystal as relaxed in that, with a U of 3.5 eV on Ru.", "The forces are those of the antiferromagnetic state that was calculated, at 0 K. Heat that the spins carry is left out, and so is their scattering of phonons. That scattering would lower the lattice's part, above all where the spins are disordered. In our test at 300 K, MnF₂, MnO and MnTe, and NiO and Fe₂O₃ with a U, came out at 0.7 to 1.4 times their measured conductivities, but Cr₂O₃ at 3.4 times.", "The strongest bonds set the cubic forces' share, which says little of a loosely held atom.", "The carriers' medians are weighted by the heat that each mode carries, and that of the free path needn't be the product of the other two. These medians follow whichever modes still carry the heat, so more scattering can raise them.", "Branches are counted from the lowest at each wavevector.", "The phonons' mesh has 567 wavevectors, and a listed mode's share of the heat is that of all its equivalent wavevectors together. The modes nearest Γ also stand for the longer waves that the mesh misses, so their shares, and those of the lowest frequencies, depend on the mesh.", "Tunnelling between branches is in the conductivity, and is left out of the shares of the heat and of the medians.", "An element's sites are numbered in the order in which the structure lists them.", "The heat capacity and the diffusivity too are the vibrations' alone.", "Wavevectors q are in the reciprocal axes of the conventional cell.", "The remaining notes are on the crystal's structure and ground state.", "r²SCAN can choose the wrong magnetic order, or give one to a crystal that really has none."], "caution": "Some of these results are doubtful; see the notes after them.", "structure": {"cell": {"a": 5.695, "c": 6.976}, "sites": [["Ba", "1a", 0, 0, 0], ["Ba", "2d", "1/3", "2/3", 0.334], ["Mg", "1b", 0, 0, 0.5], ["Ru", "2d", "1/3", "2/3", 0.8295], ["O", "3e", 0.5, 0, 0], ["O", "6i", 0.1735, 0.8265, 0.6754]], "relaxed_in": "r²SCAN", "starting_structure": "a calculated one from the Alexandria database"}, "values": {"conductivity_W_per_m_K": 3.3, "conductivity_by_axis_W_per_m_K": {"a": 3.4, "b": 3.4, "c": 3.1}, "isotopically_pure_conductivity_W_per_m_K": 3.3, "conductivity_in_100_nm_grains_W_per_m_K": 2.6, "conductivity_by_axis_within_one_100_nm_grain_W_per_m_K": {"a": 2.6, "b": 2.6, "c": 2.4}, "frequency_below_which_heat_is_carried_in_100_nm_grains_cm-1": {"50%": 77, "90%": 239}, "percent_of_heat_by_the_lowest_three_branches_in_100_nm_grains": 68, "lattice_thermal_diffusivity_mm2_per_s": 1.1, "isochoric_heat_capacity_MJ_per_m3_K": 2.99, "heat_carriers": {"median_free_path_nm": 23, "median_speed_km_per_s": 3.2, "median_lifetime_ps": 5.9, "percent_of_heat_capacity_that_carries_half_the_heat": 0.56}, "frequency_below_which_heat_is_carried_cm-1": {"50%": 62, "90%": 204}, "percent_of_heat_by_frequency_cm-1": {"0 to 50": 36, "50 to 100": 40, "100 to 150": 7, "150 to 200": 6, "200 to 250": 3, "250 to 300": 2, "300 to 350": 1, "over 350": 4}, "percent_of_heat_by_branch": {"1": 21, "2": 27, "3": 28, "4": 1, "5": 3, "6": 1, "7 to 45": 19}, "modes_that_carry_the_most_heat": [{"branch": 3, "at": "q = (1/9, 0, 0)", "equivalent_wavevectors": 6, "frequency_cm-1": 47, "speed_km_per_s": 6.0, "lifetime_ps": 16, "percent_of_heat": 8.7}, {"branch": 3, "at": "q = (0, 0, 1/7)", "equivalent_wavevectors": 2, "frequency_cm-1": 43, "speed_km_per_s": 6.2, "lifetime_ps": 22, "percent_of_heat": 4.0}, {"branch": 2, "at": "q = (1/9, 0, 0)", "equivalent_wavevectors": 6, "frequency_cm-1": 27, "speed_km_per_s": 3.6, "lifetime_ps": 22, "percent_of_heat": 4.0}, {"branch": 3, "at": "q = (1/9, 0, 1/7)", "equivalent_wavevectors": 6, "frequency_cm-1": 62, "speed_km_per_s": 5.7, "lifetime_ps": 9.2, "percent_of_heat": 3.6}, {"branch": 2, "at": "q = (0, 1/9, 1/7)", "equivalent_wavevectors": 6, "frequency_cm-1": 38, "speed_km_per_s": 3.6, "lifetime_ps": 20, "percent_of_heat": 3.2}, {"branch": 1, "at": "q = (0, 1/9, 1/7)", "equivalent_wavevectors": 6, "frequency_cm-1": 38, "speed_km_per_s": 3.5, "lifetime_ps": 18, "percent_of_heat": 2.8}, {"branch": 2, "at": "q = (1/9, 0, 1/7)", "equivalent_wavevectors": 6, "frequency_cm-1": 37, "speed_km_per_s": 3.6, "lifetime_ps": 18, "percent_of_heat": 2.8}, {"branch": 1, "at": "q = (1/9, 0, 0)", "equivalent_wavevectors": 6, "frequency_cm-1": 26, "speed_km_per_s": 3.4, "lifetime_ps": 16, "percent_of_heat": 2.6}], "heat_capacity_weighted_anharmonic_linewidth_percent_of_frequency": 4.2, "cubic_forces_at_classical_thermal_displacements_percent_of_harmonic": 21, "four_phonon_percent_of_heat_carrying_phonons_scattering": 9, "tunnelling_percent_of_conductivity": 14}, "ground_state": {"method": "r²SCAN", "program": "dft", "energy_above_hull_meV_per_atom": 12, "magnetic_order": "antiferromagnetic"}, "notes_on_the_results": {"notes": ["The conductivity would be 9% higher without four-phonon scattering, and unchanged in the relaxation-time approximation.", "Our own correction for the longest sound waves, which phono3py's mesh samples poorly, gives 14% of the conductivity.", "The grains' walls are taken to scatter every phonon. The conductivity in grains includes 0.47 W/(m K) of tunnelling, which was calculated again with the walls' scattering added to the modes' widths. The values by axis within one grain include tunnelling.", "Tunnelling isn't calculated again for the mean values without four-phonon scattering and with one isotope of each element, but is held at 0.47 W/(m K).", "By the fitted force constants, the lowest optical mode at Γ is 112 cm⁻¹, moving the atoms mostly perpendicular to c, with 92% of its kinetic energy on Ba (92% on Ba2); and the lowest mode of the waves that double the cell, at A, is 69 cm⁻¹, moving the atoms mostly perpendicular to c, with 61% of its kinetic energy on Ba (40% on Ba1 and 22% on Ba2), 25% on Ru and 14% on O. A mode can be low because its atoms are heavy, so these shares needn't show which atom is held most loosely.", "At 600 K its phonons are strongly damped. Heat then also shifts their frequencies, which is left out, and can change the value by a third or more.", "A separate calculation of its harmonic spectrum, by frozen waves, found no imaginary mode at its own wavevectors.", "The remaining notes are on the crystal's structure and ground state.", "The crystal lies 12 meV per atom above another structure of this formula, one from the Materials Project in space group P6_3/mmc.", "Without a U, the gap in r²SCAN of a compound with moments on an open d shell can be several times too narrow.", "The ground state leaves out spin–orbit coupling, which is strong on Ru, and can change or remove the moments, and with them the order and any gap."]}, "run_times": {"this_property": ["Drawing of randomly displaced supercells: 2 s on 4 vCPUs (AMD EPYC).", "r²SCAN single point, 88 runs (spin-polarised): from 8 s (45 atoms, 2×2×2 k-mesh) to 2.0 min (75 atoms, 18 k-points) on 16 vCPUs, summing to 41 min.", "PBEsol+U single point, 2 runs (15 atoms, spin-polarised): 22 s (4×4×4 k-mesh) and 49 s (243 k-points) on 4 vCPUs (Intel Xeon).", "PBEsol+U relaxation (15 atoms, 4×4×4 k-mesh, spin-polarised, 6 steps): 45 s on 4 vCPUs (Intel Xeon).", "PBEsol+U single point with band energies (15 atoms, 243 k-points, bands at 40 k-points, spin-polarised): 40 s on 16 vCPUs (Intel Xeon).", "PBEsol+U single point with band energies (15 atoms, 243 k-points, bands at 13 k-points, spin-polarised): 55 s on 4 vCPUs (Intel Xeon).", "PBEsol+U DFPT permittivity and Born charges with their ground state (15 atoms, 144 k-points, further k-points of its own for the field's response, spin-polarised): 55 s on 16 vCPUs (Intel Xeon).", "phono3py and FourPhonon, phonon Boltzmann transport with three-phonon scattering and randomly sampled four-phonon processes, after a fit of force constants to given forces (15 atoms, 567 three-phonon q-points): 3.5 min on 16 vCPUs (AMD EPYC).", "Together these used 13 vCPU-hours."]}}